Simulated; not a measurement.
{"material": "amorphous Ta₀.₇Ca₀.₃O₂.₀₅ on monolayer WS₂", "family": "amorphous insulators on monolayer channels", "design": {"channel": "WS2", "host": "Ta", "guest": "Ca", "share": 0.3, "nitrogen": 0}, "what": "one periodic stack of amorphous Ta₀.₇Ca₀.₃O₂.₀₅ and monolayer WS₂, with two interfaces", "formula": "Ca11Ta26W12H8O80S24", "method": "A stack is periodic, with one perfect trigonal prismatic sheet of 12 formula units between the two faces of a film of the insulator. The film was melted and quenched alone by the learned potential PET-MAD, with every mass set to 25 u, and four hydrogens on each face, which extra anions balance (two H₂O in an oxide). Restraints kept it within 21 Å, the anions apart, and each hydrogen on an anion near its face. That potential, with D3's dispersion, laid the sheet on the film and set the stack's height. Then r²SCAN+rVV10 relaxed its atoms for up to about eight steps at Γ, and r²SCAN at one other k-point lined up the sheet and the film's middle by the potentials at their atoms. The insulator's edges are medians over 6 cells of the glass alone, which PET-MAD quenched and r²SCAN relaxed. They are from PBE0 with 1/ε∞ of exact exchange, in one snapshot of PET-MAD's zero-point and 300 K vibrations. The sheet is cut from the 2H crystal, as r²SCAN+rVV10 relaxes that. Its edges are the free sheet's in HSE06, each moved as spin–orbit coupling moves r²SCAN's. The code is our DFT code, but for the crystal, the spin–orbit shifts and the glass's ε∞, which are VASP's.", "check_against_measurements": {"summary": "This method failed its check, against 20 barriers for holes by photoemission on MoS₂ and WS₂ of one or more layers. A change of insulator was 1.31 eV off (root mean square), where 0.5 was allowed and predicting no change gives 1.28. The values were 1.0 eV off, and the worst, one each of TiO₂ and ZnO, 2.5 eV. Three changes of channel on silica were 0.95 eV off, against 0.57. Six conduction edges by internal photoemission were from 0.4 eV too low to 1.4 eV too high. These figures are from before hydrogen was tethered to the anions in the melt. The channel's gap, which the barrier for electrons subtracts, is unchecked, as are the density, the permittivity and the bonds.", "properties": {}}, "caveats": ["The barriers rest on the dipoles of the film's faces, which the potential and the assumed amount of hydrogen set, and the standard errors leave that out. The potential feels no long-range field, and nothing keeps a film unpolarised. So a stack's barriers are for the film's middle, between faces whose own can differ by 2 eV. An insulator that is grown on a sheet may meet it quite differently, and its screening of the sheet's gap isn't included.", "A stack has a gap if r²SCAN gives it over 0.3 eV at its one k-point. The others are averaged in, and the mean is unsound if they are the majority.", "By our own rule, a cell is partly crystallised if its cations' strongest Bragg peak is over half a perfect crystal's. Glassy ones have 0.15 to 0.4 of it, and some lie between.", "The hybrid's gaps of these glasses can miss those of real films by about 2 eV either way. Silica's is 9.9 eV against a measured 8.9 (Afanas'ev and Stesmans, 2000).", "The quick quench leaves defects in some films, such as molecules of water, or silicon with under four anions."], "this_stack": {"electron_barrier_ev": 1.621, "hole_barrier_ev": 2.314, "r2scan_gap_at_one_k_point_ev": 2.478}, "mean_of_all_stacks": {"electron_barrier_ev": 1.362, "hole_barrier_ev": 2.572, "percent_with_a_gap": 100.0}, "partly_crystallised": false, "strongest_bragg_peak_of_the_cations": 0.184, "closest_pair_across_without_hydrogen": {"atoms": "S–O", "angstrom": 3.06}, "hydrogens_on_no_anion": 0, "quench_ps": 14.7, "structure_from_learned_potential": {"lattice_angstrom": [[10.97, 0.0, 0.0], [-5.485, 9.5, 0.0], [0.0, 0.0, 25.813]], "sites_fractional": [["W", 0.1638, 0.648, 0.0549], ["S", 0.8307, 0.3146, 0.9943], ["S", 0.8307, 0.3155, 0.1152], ["W", 0.3304, 0.9812, 0.0547], ["S", 0.9978, 0.6476, 0.9941], ["S", 0.9973, 0.6484, 0.1152], ["W", 0.1633, 0.1473, 0.054], ["S", 0.8301, 0.8148, 0.9942], ["S", 0.8311, 0.8158, 0.1151], ["W", 0.3304, 0.4822, 0.0551], ["S", 0.9968, 0.1484, 0.9939], ["S", 0.9985, 0.1476, 0.1144], ["W", 0.4972, 0.8155, 0.0551], ["S", 0.1629, 0.4802, 0.9952], ["S", 0.1631, 0.4811, 0.1155], ["W", 0.4976, 0.3153, 0.0549], ["S", 0.1643, 0.9811, 0.9939], ["S", 0.1637, 0.9818, 0.1147], ["W", 0.664, 0.649, 0.055], ["S", 0.3312, 0.3161, 0.9943], ["S", 0.3293, 0.314, 0.1144], ["W", 0.831, 0.9818, 0.0546], ["S", 0.4969, 0.6486, 0.9946], ["S", 0.4975, 0.6493, 0.1154], ["W", 0.6642, 0.149, 0.055], ["S", 0.3305, 0.8145, 0.9944], ["S", 0.3301, 0.8152, 0.1154], ["W", 0.8309, 0.4818, 0.0546], ["S", 0.4973, 0.1484, 0.9948], ["S", 0.497, 0.1488, 0.1153], ["W", 0.997, 0.8144, 0.0545], ["S", 0.6638, 0.4827, 0.9948], ["S", 0.6643, 0.4822, 0.1151], ["W", 0.9968, 0.3141, 0.055], ["S", 0.6639, 0.9823, 0.9944], ["S", 0.6654, 0.9831, 0.1153], ["O", 0.8672, 0.542, 0.5539], ["O", 0.2336, 0.4167, 0.7231], ["Ta", 0.5455, 0.7791, 0.7242], ["O", 0.0937, 0.5155, 0.2958], ["O", 0.2696, 0.7943, 0.3101], ["Ta", 0.0993, 0.3682, 0.5813], ["O", 0.1083, 0.786, 0.4995], ["Ca", 0.2521, 0.1014, 0.3313], ["O", 0.4462, 0.0805, 0.3165], ["O", 0.7654, 0.2719, 0.8239], ["O", 0.5776, 0.5737, 0.3836], ["Ta", 0.7055, 0.4115, 0.8249], ["O", 0.5554, 0.0212, 0.4025], ["O", 0.7066, 0.8711, 0.4038], ["O", 0.1802, 0.8181, 0.7086], ["Ta", 0.2151, 0.0163, 0.7158], ["O", 0.8213, 0.5461, 0.3461], ["O", 0.8408, 0.5773, 0.8464], ["Ca", 0.0101, 0.675, 0.7742], ["O", 0.7175, 0.9591, 0.5075], ["O", 0.4652, 0.0272, 0.8771], ["O", 0.5762, 0.2789, 0.6198], ["O", 0.9481, 0.861, 0.4078], ["Ta", 0.3623, 0.6272, 0.5159], ["O", 0.5773, 0.5062, 0.5734], ["O", 0.2354, 0.5933, 0.8867], ["O", 0.6187, 0.7356, 0.6628], ["O", 0.5761, 0.9585, 0.6801], ["O", 0.2988, 0.2195, 0.7288], ["O", 0.9287, 0.3344, 0.5531], ["O", 0.2134, 0.1477, 0.4126], ["O", 0.3542, 0.0295, 0.4779], ["O", 0.5311, 0.4557, 0.6838], ["Ta", 0.1434, 0.4272, 0.8464], ["Ta", 0.9187, 0.7054, 0.5191], ["O", 0.0679, 0.472, 0.7908], ["O", 0.0147, 0.2079, 0.3325], ["O", 0.2275, 0.0332, 0.5589], ["Ta", 0.9423, 0.7653, 0.3496], ["Ta", 0.7623, 0.3448, 0.5754], ["Ca", 0.3623, 0.2483, 0.5941], ["O", 0.8718, 0.9956, 0.6184], ["Ta", 0.0512, 0.3738, 0.7181], ["O", 0.1983, 0.7999, 0.6025], ["O", 0.7819, 0.4814, 0.7504], ["O", 0.4697, 0.606, 0.4706], ["O", 0.3595, 0.055, 0.6592], ["O", 0.7198, 0.8986, 0.7519], ["Ta", 0.197, 0.614, 0.3547], ["O", 0.1917, 0.7755, 0.8334], ["O", 0.358, 0.7055, 0.6854], ["O", 0.023, 0.9981, 0.503], ["O", 0.6234, 0.2111, 0.7101], ["O", 0.019, 0.3039, 0.6498], ["O", 0.4768, 0.8687, 0.7811], ["O", 0.0662, 0.4747, 0.4072], ["O", 0.8204, 0.2742, 0.2962], ["O", 0.1151, 0.0393, 0.6547], ["Ca", 0.918, 0.007, 0.7064], ["Ta", 0.0269, 0.0064, 0.5882], ["O", 0.4683, 0.9831, 0.575], ["O", 0.7175, 0.16, 0.6048], ["O", 0.9925, 0.2958, 0.879], ["O", 0.4727, 0.6906, 0.5769], ["Ta", 0.1945, 0.6885, 0.6604], ["Ta", 0.4675, 0.9317, 0.343], ["O", 0.4797, 0.4667, 0.2187], ["O", 0.2659, 0.4678, 0.3536], ["Ca", 0.6571, 0.9147, 0.5918], ["O", 0.5952, 0.3219, 0.8867], ["Ta", 0.8354, 0.9372, 0.4613], ["Ta", 0.6711, 0.3963, 0.6906], ["Ta", 0.3652, 0.9214, 0.8186], ["O", 0.2031, 0.3624, 0.2522], ["Ta", 0.5006, 0.5604, 0.6232], ["Ca", 0.5885, 0.4902, 0.4772], ["O", 0.9266, 0.1996, 0.7459], ["O", 0.3131, 0.4247, 0.6156], ["O", 0.0855, 0.885, 0.3069], ["O", 0.7563, 0.302, 0.3977], ["Ta", 0.3826, 0.3982, 0.7611], ["Ta", 0.3595, 0.4476, 0.2949], ["O", 0.7841, 0.7683, 0.3178], ["O", 0.4201, 0.3234, 0.3119], ["O", 0.1969, 0.4497, 0.5126], ["O", 0.9395, 0.212, 0.2146], ["Ta", 0.2338, 0.1066, 0.4804], ["O", 0.172, 0.5585, 0.6044], ["Ta", 0.0012, 0.312, 0.2796], ["O", 0.0476, 0.9339, 0.7514], ["O", 0.5355, 0.389, 0.7913], ["Ca", 0.5946, 0.078, 0.4846], ["O", 0.2733, 0.3677, 0.8226], ["Ta", 0.8932, 0.4874, 0.4028], ["O", 0.9455, 0.8068, 0.5815], ["Ta", 0.6132, 0.7301, 0.3497], ["O", 0.4834, 0.6055, 0.758], ["O", 0.4908, 0.6417, 0.2887], ["O", 0.6169, 0.9268, 0.3134], ["O", 0.3929, 0.734, 0.3742], ["O", 0.0454, 0.5438, 0.6997], ["O", 0.351, 0.7869, 0.4989], ["O", 0.6525, 0.2934, 0.5175], ["Ca", 0.6338, 0.3101, 0.3216], ["Ta", 0.2818, 0.8918, 0.5405], ["Ca", 0.1302, 0.3065, 0.418], ["O", 0.92, 0.122, 0.437], ["O", 0.8406, 0.558, 0.4569], ["O", 0.1177, 0.205, 0.5689], ["Ca", 0.7893, 0.1095, 0.3665], ["O", 0.3463, 0.0408, 0.7749], ["Ta", 0.5394, 0.0867, 0.6437], ["O", 0.8154, 0.4617, 0.6451], ["O", 0.7768, 0.7401, 0.4937], ["O", 0.069, 0.6858, 0.3771], ["Ca", 0.6972, 0.0934, 0.7641], ["O", 0.3555, 0.2848, 0.5021], ["H", 0.2019, 0.8246, 0.3001], ["H", 0.4211, 0.4006, 0.192], ["H", 0.8402, 0.1639, 0.2078], ["H", 0.516, 0.5589, 0.2032], ["H", 0.5084, 0.1271, 0.8863], ["H", 0.582, 0.3672, 0.9165], ["H", 0.2156, 0.6685, 0.8767], ["H", 0.8448, 0.2816, 0.8458]]}, "structure_after_r2scan": {"lattice_angstrom": [[10.97, 0.0, 0.0], [-5.485, 9.5, 0.0], [0.0, 0.0, 25.813]], "sites_fractional": [["W", 0.1926, 0.6248, 0.0531], ["S", 0.8591, 0.2917, 0.9924], ["S", 0.8589, 0.2924, 0.1138], ["W", 0.359, 0.9584, 0.0533], ["S", 0.0266, 0.6252, 0.9921], ["S", 0.0261, 0.6253, 0.1139], ["W", 0.192, 0.1247, 0.0533], ["S", 0.859, 0.7918, 0.9922], ["S", 0.8595, 0.7921, 0.114], ["W", 0.3588, 0.4586, 0.0537], ["S", 0.0259, 0.1253, 0.9922], ["S", 0.0257, 0.1243, 0.1139], ["W", 0.5256, 0.7923, 0.0534], ["S", 0.1924, 0.457, 0.9928], ["S", 0.1917, 0.4581, 0.1145], ["W", 0.5259, 0.2921, 0.0536], ["S", 0.1926, 0.9586, 0.9923], ["S", 0.1919, 0.958, 0.114], ["W", 0.6926, 0.6258, 0.0533], ["S", 0.3589, 0.2921, 0.9929], ["S", 0.3588, 0.2915, 0.1143], ["W", 0.8594, 0.9585, 0.0531], ["S", 0.5252, 0.6253, 0.9927], ["S", 0.5262, 0.6259, 0.1143], ["W", 0.6924, 0.1255, 0.0533], ["S", 0.3593, 0.792, 0.9924], ["S", 0.3587, 0.7916, 0.1142], ["W", 0.8597, 0.4589, 0.053], ["S", 0.5257, 0.1258, 0.9929], ["S", 0.5256, 0.1251, 0.1143], ["W", 0.0257, 0.7916, 0.053], ["S", 0.6924, 0.459, 0.9927], ["S", 0.6933, 0.4592, 0.114], ["W", 0.0256, 0.2912, 0.0534], ["S", 0.6922, 0.9588, 0.9925], ["S", 0.693, 0.9591, 0.1141], ["O", 0.8849, 0.5558, 0.5581], ["O", 0.2153, 0.4067, 0.7108], ["Ta", 0.5287, 0.779, 0.7257], ["O", 0.1197, 0.5293, 0.2942], ["O", 0.263, 0.8067, 0.3099], ["Ta", 0.0526, 0.3642, 0.574], ["O", 0.1024, 0.8147, 0.4995], ["Ca", 0.2175, 0.1332, 0.3268], ["O", 0.4457, 0.0932, 0.3045], ["O", 0.7507, 0.2758, 0.8248], ["O", 0.5453, 0.5927, 0.3738], ["Ta", 0.69, 0.4134, 0.8201], ["O", 0.5476, 0.0451, 0.3953], ["O", 0.7069, 0.8903, 0.4008], ["O", 0.1856, 0.8172, 0.7098], ["Ta", 0.1927, 0.0062, 0.7152], ["O", 0.8121, 0.5552, 0.3492], ["O", 0.8203, 0.5727, 0.8462], ["Ca", 0.9955, 0.6751, 0.7697], ["O", 0.7103, 0.9844, 0.5011], ["O", 0.456, 0.0224, 0.8734], ["O", 0.5503, 0.2862, 0.6251], ["O", 0.9409, 0.8724, 0.4078], ["Ta", 0.3397, 0.6013, 0.5319], ["O", 0.6238, 0.5477, 0.5759], ["O", 0.1996, 0.5813, 0.8862], ["O", 0.6289, 0.7408, 0.6705], ["O", 0.5694, 0.9648, 0.6813], ["O", 0.2646, 0.2056, 0.7307], ["O", 0.8812, 0.3225, 0.5461], ["O", 0.2071, 0.1487, 0.4151], ["O", 0.3604, 0.0376, 0.4824], ["O", 0.4864, 0.4492, 0.679], ["Ta", 0.1225, 0.421, 0.8433], ["Ta", 0.915, 0.7154, 0.5217], ["O", 0.0541, 0.4647, 0.7852], ["O", 0.0241, 0.2006, 0.3362], ["O", 0.2169, 0.0402, 0.5614], ["Ta", 0.9409, 0.7777, 0.3505], ["Ta", 0.7384, 0.3705, 0.581], ["Ca", 0.3344, 0.2525, 0.6018], ["O", 0.8557, 0.9989, 0.6165], ["Ta", 0.0319, 0.3677, 0.7131], ["O", 0.1857, 0.8035, 0.6032], ["O", 0.7761, 0.4852, 0.7492], ["O", 0.4392, 0.5866, 0.4808], ["O", 0.3438, 0.0591, 0.6624], ["O", 0.6972, 0.8944, 0.7585], ["Ta", 0.1995, 0.6273, 0.3555], ["O", 0.1691, 0.7675, 0.8332], ["O", 0.3551, 0.7023, 0.6776], ["O", 0.0166, 0.0165, 0.5052], ["O", 0.6068, 0.2158, 0.714], ["O", 0.9835, 0.3123, 0.6442], ["O", 0.4488, 0.8649, 0.7765], ["O", 0.058, 0.4827, 0.4057], ["O", 0.8509, 0.2938, 0.3011], ["O", 0.0965, 0.0387, 0.6554], ["Ca", 0.8796, 0.9722, 0.7041], ["Ta", 0.0151, 0.0138, 0.5876], ["O", 0.4611, 0.9955, 0.5795], ["O", 0.7061, 0.1905, 0.6119], ["O", 0.9692, 0.2839, 0.8726], ["O", 0.5015, 0.7263, 0.5783], ["Ta", 0.1873, 0.6891, 0.6581], ["Ta", 0.4629, 0.951, 0.3359], ["O", 0.5139, 0.4624, 0.2374], ["O", 0.2669, 0.4845, 0.3629], ["Ca", 0.6568, 0.9556, 0.5837], ["O", 0.5509, 0.3257, 0.8754], ["Ta", 0.8314, 0.9526, 0.4601], ["Ta", 0.6332, 0.3966, 0.6963], ["Ta", 0.3407, 0.915, 0.8173], ["O", 0.2349, 0.3547, 0.2724], ["Ta", 0.524, 0.5923, 0.6196], ["Ca", 0.5811, 0.4972, 0.4844], ["O", 0.9103, 0.1903, 0.7394], ["O", 0.3385, 0.468, 0.592], ["O", 0.0835, 0.9007, 0.3087], ["O", 0.7514, 0.3118, 0.404], ["Ta", 0.3571, 0.3944, 0.7549], ["Ta", 0.3934, 0.4717, 0.3144], ["O", 0.7851, 0.7827, 0.316], ["O", 0.4359, 0.3346, 0.3336], ["O", 0.162, 0.4397, 0.5094], ["O", 0.9802, 0.2302, 0.2193], ["Ta", 0.2281, 0.1058, 0.4823], ["O", 0.1591, 0.5559, 0.5986], ["Ta", 0.0298, 0.3214, 0.2853], ["O", 0.0158, 0.8992, 0.7454], ["O", 0.5268, 0.3875, 0.7729], ["Ca", 0.6154, 0.1358, 0.4741], ["O", 0.2577, 0.3696, 0.8179], ["Ta", 0.8891, 0.5002, 0.4052], ["O", 0.9348, 0.8139, 0.584], ["Ta", 0.6165, 0.765, 0.3418], ["O", 0.4553, 0.6028, 0.7584], ["O", 0.4916, 0.6586, 0.2844], ["O", 0.6184, 0.9442, 0.309], ["O", 0.3975, 0.7559, 0.3703], ["O", 0.0333, 0.5439, 0.6947], ["O", 0.3176, 0.7585, 0.5136], ["O", 0.6287, 0.3217, 0.5225], ["Ca", 0.6326, 0.3142, 0.3228], ["Ta", 0.2824, 0.8985, 0.5423], ["Ca", 0.1404, 0.3281, 0.4285], ["O", 0.9237, 0.1378, 0.4367], ["O", 0.8373, 0.5689, 0.4608], ["O", 0.101, 0.219, 0.5758], ["Ca", 0.7954, 0.1258, 0.3656], ["O", 0.3154, 0.037, 0.7777], ["Ta", 0.527, 0.0936, 0.6486], ["O", 0.7784, 0.4824, 0.6491], ["O", 0.7787, 0.7587, 0.4942], ["O", 0.0622, 0.6939, 0.3767], ["Ca", 0.6862, 0.0942, 0.7662], ["O", 0.3386, 0.2846, 0.505], ["H", 0.1944, 0.8365, 0.3001], ["H", 0.4418, 0.3973, 0.2138], ["H", 0.8836, 0.1879, 0.2082], ["H", 0.546, 0.555, 0.2228], ["H", 0.4897, 0.1223, 0.8799], ["H", 0.5675, 0.366, 0.9096], ["H", 0.1829, 0.658, 0.8741], ["H", 0.8299, 0.283, 0.8468]]}, "definitions": "The barrier for holes is the channel's valence edge less the insulator's, and that for electrons is the insulator's conduction edge less the channel's. By our own rule, the glass's valence edge passes over one filled level for every 20 anions, which in oxides usually puts it 0.2 to 0.7 eV under the highest, and with nitrogen can put it further. Its conduction edge passes over up to as many empty levels that are spread over fewer than ten atoms.", "run_times": ["r²SCAN and HSE06 on the channel in our DFT code, 2 runs (3 to 12 atoms): 22 to 28 s each on 16 vCPUs (AMD EPYC, Intel Xeon).", "melt, quench and vibrations of the glass with PET-MAD, 6 runs (104 atoms): 1,608 to 1,800 s each on 4 vCPUs (AMD EPYC).", "r²SCAN relaxation of the glass in our DFT code, 6 runs (104 atoms): 127 to 1,175 s each on 16 vCPUs (AMD EPYC, Intel Xeon).", "levels of the glass in our DFT code, once with HSE06 and twice with dielectric-dependent PBE0, 6 runs (104 atoms): 307 to 960 s each on 16 vCPUs (AMD EPYC, Intel Xeon).", "melt and quench of the film with PET-MAD, 16 runs (125 atoms): 1,939 to 2,838 s each on 4 vCPUs (AMD EPYC).", "relaxation of the sheet on the film with PET-MAD and D3, 16 runs (161 atoms): 454 to 661 s each on 4 vCPUs (AMD EPYC).", "r²SCAN+rVV10 relaxation of the stack in our DFT code, 16 runs (161 atoms): 71 to 257 s each on 16 vCPUs (AMD EPYC, Intel Xeon)."]}